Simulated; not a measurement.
{"formula": "CsTmP4O12·6H2O", "space_group": "C2/c", "property": "refractive index and optical absorption", "method": {"name": "r²SCAN by independent particles, moved to HSE06's gap, without excitons, local fields, phonons or spin–orbit coupling", "program": "our DFT code", "known_error": "We have no test with 4f electrons held in the core, and in our tests on 54 other crystals with direct gaps over 1.2 eV, it missed the refractive index measured below the gap by 3% on average."}, "notes": ["The 4f electrons of Tm are held in the core, so every transition from or to them is missing, and the real crystal can absorb light below these onsets.", "The onsets share the error of HSE06's gap. In our tests on 19 crystals other than halides to which it gave over 6 eV, HSE06 missed the measured gap, mostly an edge of absorption, by 0.65 eV on average, and was usually too narrow.", "The remaining notes are on the crystal's structure and ground state.", "Tm is calculated as trivalent, with its 4f electrons held in the core, so their moment and levels are left out. Its PAW file is pslibrary's, regenerated with an added f projector that was set by agreement with VASP.", "The gap in r²SCAN is usually too narrow, but the 4f levels that are left out, above all Pr's and Tb's, can really lie inside a wide gap, and make the real one narrower still."], "structure": {"cell": {"a": 8.628, "b": 12.183, "c": 15.051, "beta": 90.94}, "sites": [["Cs", "4e", 0, 0.0415, 0.25], ["Tm", "4e", 0, 0.3947, 0.25], ["H", "8f", 0.0501, 0.2271, 0.1059], ["H", "8f", 0.0276, 0.1962, 0.6066], ["H", "8f", 0.0959, 0.1312, 0.948], ["H", "8f", 0.1308, 0.2495, 0.3916], ["H", "8f", 0.1944, 0.186, 0.8172], ["H", "8f", 0.2188, 0.2414, 0.7222], ["P", "8f", 0.1237, 0.4119, 0.5859], ["P", "8f", 0.2066, 0.4637, 0.9255], ["O", "8f", 0.0298, 0.2739, 0.369], ["O", "8f", 0.05, 0.4012, 0.9527], ["O", "8f", 0.0567, 0.1435, 0.8874], ["O", "8f", 0.1354, 0.497, 0.1517], ["O", "8f", 0.161, 0.1122, 0.0608], ["O", "8f", 0.1755, 0.3001, 0.614], ["O", "8f", 0.1836, 0.4833, 0.3371], ["O", "8f", 0.219, 0.4407, 0.4993], ["O", "8f", 0.2277, 0.2927, 0.2275]], "relaxed_in": "r²SCAN", "starting_structure": "a measured one from the Crystallography Open Database"}, "values": {"refractive_index_at_long_wavelengths": 1.54, "electronic_permittivity": 2.36, "refractive_index_at_589_nm": 1.55, "refractive_index_at_589_nm_by_polarisation": {"along b": 1.54, "at 34° from a": 1.55, "at 35° from c": 1.55}, "birefringence_at_long_wavelengths": 0.011, "birefringence_at_589_nm": 0.011, "abbe_number": 83, "onset_of_direct_absorption_at_1_per_μm_eV": 8.11, "onset_above_band_gap_eV": 0.66, "onset_of_direct_absorption_at_10_per_μm_eV": 9.12, "direct_absorption_at_589_nm_per_μm": 0, "efficiency_of_an_ideal_solar_cell_0.5_μm_thick_by_direct_absorption_percent": 0.0}, "ground_state": {"method": "r²SCAN", "program": "our DFT code", "energy_above_hull_meV_per_atom": 29, "magnetic_order_without_4f_moments": "none"}, "notes_on_the_results": {"notes": ["Every transition is moved up by 1.19 eV, which makes the least direct gap 7.50 eV, as in HSE06. The band gap in HSE06 is 7.44 eV, and without phonons nothing is absorbed between the two.", "The transition across r²SCAN's least direct gap, at Γ, is weak: its Kane energy 2|p|²/m is 0.09 eV, as a mean over polarisations. That is summed over the 2 transitions within about 0.03 eV of the lowest. The first transition at that point whose mean Kane energy is 1 eV or more lies 1.19 eV higher.", "Direct absorption that is under 1 per μm, but can still matter in a thick piece, begins at the least direct gap of 7.50 eV.", "Some polarisation reaches 1 per μm at 8.06 eV, and at 8.25 eV all of them do, a spread of 0.19 eV.", "Up to 14 eV, the mean ε₂, smoothed, has a peak of 2.5 at 11.2 eV."]}, "run_times": {"this_property": ["Our DFT code, HSE06 single point with band energies (72 atoms, 12 k-points, bands at 1 k-point): 4.7 min on 32 vCPUs (AMD EPYC).", "Our DFT code, r²SCAN single point with independent-particle optics, 2 runs (72 atoms, 24 k-points): 24 s (1 k-point for the optics, 141 empty bands) and 9.4 min (206 empty bands) on 16 vCPUs (AMD EPYC).", "Together these used 5.1 vCPU-hours."]}}